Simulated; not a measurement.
{"formula": "HfTiCoCu", "space_group": "F-43m", "property": "magnetic ground state among collinear orders", "method": {"name": "r²SCAN", "program": "dft", "known_error": "On metals of V to Ni other than oxides and halides in our tests, it told rightly whether a magnet has a net moment or is an antiferromagnet in 82 of 96, made strong magnets' net moments 14% too large on average, and gave moments to 13 of 22 that have no magnetic order. Its competing phases and elements may have used any of our builds. Put on one zero, their energies agreed within 0.13 meV per atom in nine of ten, but about one magnetic run in fifty ended in another state."}, "notes": ["The moments are spins alone, and a site's is that within a sphere whose radius is about 0.4 of its atom's shortest bond.", "The values with spin–orbit coupling rest on a further run, with no atom moved and the spins started along c. All the others leave it out.", "The polarisation is averaged over about 0.1 eV.", "Moments that are too large can reverse the polarisation's sign, as they do in iron.", "r²SCAN puts the magnetic metals Cr, Fe and Co too low in energy beside many of their compounds, so one that has been made can seem unstable, most of all where that element is among its competing phases.", "In our tests r²SCAN made most magnetic metals' net moments too large, a few by over half. A weak moment can be several times too large, and even a large one may not be real."], "caution": "Some of these results are doubtful; see the notes after them.", "structure": {"cell": {"a": 6.241}, "sites": [["Hf", "4a", 0, 0, 0], ["Ti", "4b", 0.5, 0.5, 0.5], ["Co", "4c", 0.25, 0.25, 0.25], ["Cu", "4d", 0.75, 0.75, 0.75]], "relaxed_in": "r²SCAN", "starting_structure": "a calculated one from the Alexandria database"}, "values": {"magnetic_order": "ferrimagnetic", "kind_of_order_is_decided_in_this_method": true, "net_moment_μB_per_formula_unit": 0.1, "magnetisation_T": 0.018, "site_moments_μB": {"Hf": -0.2, "Ti": -0.66, "Co": 1.54, "Cu": -0.08}, "spin_polarisation_at_fermi_level_percent": 24, "with_spin_orbit": {"sizes_of_spin_moments_μB": {"Hf": 0.19, "Ti": 0.65, "Co": 1.54}, "net_spin_moment_μB_per_formula_unit": 0.11}, "without_it_on_the_same_k_points": {"sizes_of_spin_moments_μB": {"Hf": 0.2, "Ti": 0.66, "Co": 1.54}, "net_spin_moment_μB_per_formula_unit": 0.1}, "list_of_orders": [{"order": "the ground state's order (spins opposed in all of the Co–Ti pairs at 2.70 Å and none of the Co–Co pairs at 4.41 Å)", "energy_meV_per_magnetic_atom": 0}, {"order": "spins opposed in 3/4 of the Co–Ti pairs at 2.70 Å and half of the Co–Co pairs at 4.41 Å (0.4 μB on Ti)", "energy_meV_per_magnetic_atom": 103}, {"order": "spins opposed in half of the Co–Ti pairs at 2.70 Å and 2/3 of the Co–Co pairs at 4.41 Å (0.5 μB on Ti)", "energy_meV_per_magnetic_atom": 126}]}, "ground_state": {"method": "r²SCAN", "program": "dft", "energy_above_hull_meV_per_atom": 78}, "notes_on_the_results": {"notes": ["By their coarse meshes of k-points, the list's energies can be several meV off.", "This is the lowest state found from eight collinear starts. The list's distances and energies, per Co, are from rougher runs with fewer k-points, on the structure relaxed from parallel spins. Some spins of a parallel start turned over by themselves, so there is no relaxed parallel state to compare with. The list leaves out further states, from +128 up.", "The minority spin has a gap of 0.13 eV, with the Fermi level within 0.05 eV of its lower edge."]}}